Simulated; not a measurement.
{"fragment": "SiH2I2", "formula": "SiH2I2", "covered_by": "CO*, 6 in the cell, or 6.2 a nm²", "face": "CsCl-type RuSi(110)", "about": "Part of a network of reactions for the thermal atomic layer deposition of RuSi on itself. The slab was cut from the crystal at rev-vdW-DF2's lattice (a = 2.931 Å), and is 6.3 Å thick, with its lowest 50% of atoms held and Ru and Si outermost. In rev-vdW-DF2 it had the lowest surface energy of 8 endings of 5 low-index faces that aren't polar, each in its smallest cell, at chemical potentials midway between those of the film's equilibria with its two neighbouring solids. In rev-vdW-DF2's tests of this slab with Cl, CO and an adatom, a finer k-mesh than the energies' moved an energy of adsorption by up to 0.03 eV (1.5%), a wider cell (where the site was the same) by 0.02 eV (1.1%), and more held layers by 0.04 eV (2.2%), where the percentages are of those energies' mean size. The film is taken to be this form of the crystal, though it may grow in another, or be amorphous.", "method": "Plane-wave PAW DFT in our DFT code. rev-vdW-DF2 made the structures and vibrations, from starts that learned potentials proposed, and r²SCAN+rVV10, optB88-vdW and RPBE are single points on those structures. optB88-vdW is close kin to rev-vdW-DF2, so their agreement shows little. RPBE has no dispersion, so it binds large fragments too weakly, to the slab and to each other. A star marks what is adsorbed. Energies are electronic, with no zero-point energy unless they say so. PET-MAD ran with D3 dispersion. The slab is Ru32Si32, with its lowest 32 atoms held, in a cell of 0.97 nm² by 25 Å, with a dipole correction. Its k-mesh is 2×2 shifted for structures and 3×3 for energies, which are extrapolated from a Gaussian smearing of 0.2 eV. Each energy had a search for lower electronic states. rev-vdW-DF2's also tested for a magnet, and the other methods have spin only where it found one. In a bond or a structure the slab's atoms are marked (s) and the layer's (l), and z is from the slab's highest atom under the layer alone. Atoms count as bonded within 1.22 times the sum of their covalent radii plus 0.1 Å, and hollows of different stacking aren't told apart. Wavenumbers are with the slab held still, so by the reduced mass the stretch of a bond to one of its atoms is too low, by up to about half where that atom is much the lighter. The layer is held still too, so the stretch of a heavy atom's bond to one of its light atoms can be several times too low. The layer's copies are spectators, and whatever the equation names is added to them. Every structure has that same count, which stay whole on the slab but are arranged anew, and its energy is taken against the layer alone, as its own search arranged it, which needn't be the lowest way. What is added can squeeze the spectators into the rest of a small cell, which can cost more than on a wide face at this coverage. Only a metal atom that is added, bare or in a complex, may bond to spectators, and not if one of its ligands is their like. Any other bond to one counts as another species, and so as another step. Whether such a layer would form, or last at a process's temperature, isn't tested here.", "the_layer_alone_in_rev-vdW-DF2": {"copies_by_their_bonds": {"C to 1 Ru": 6}}, "known_errors": ["Against 9 binding energies of H, O and small molecules on Ru, Rh and Ir, derived from measurements, the mean absolute error was 0.33 eV (29% of the mean size) in rev-vdW-DF2, 0.49 (43%) in r²SCAN+rVV10, 0.33 (29%) in optB88-vdW and 0.29 (25%) in RPBE. In rev-vdW-DF2, all of them were too strong. RPBE's error is mostly that of NH₃ and two alkanes, which it binds too weakly or not at all. In rev-vdW-DF2, 7 differences between them of over 0.2 eV (0.61 on average) were 25% off, and 100% had the right sign. So rev-vdW-DF2 missed our pass mark (0.2 eV and 25%, with differences under 50% off and 85% right in sign). Trends between faces are barely tested. No measured case had a halogen, a precursor or a large ligand, or was on Mo or a compound.", "That check is of clean faces. Among spectators only two values were checked, water's binding among O on Ru and CO's barrier to burning among O on Rh (with 0.44 of a layer, against the measured 0.5), and the mean absolute error was 0.18 eV (20% of the mean size) in rev-vdW-DF2, 0.33 (37%) in r²SCAN+rVV10, 0.18 (21%) in optB88-vdW and 0.27 (30%) in RPBE. These are too few for a pass.", "A lower arrangement may exist. A fragment that is no step's reactant has seldom had such a start.", "Of 161 random states and tops on covered faces, a search twice as long from another seed found one lower by over 0.1 eV for 29 (18%), by 1.12 eV at most, and only a higher one for 25. It found one for 1 of the 2 that had none.", "In 14 random cases with no spin in the narrower cells, VASP's r²SCAN+rVV10 gave the saddles' heights over their two ends within 0.008 eV of this program's on average (1.0% of their mean size), and 0.04 eV at worst."], "search": "The learned potential PET-MAD relaxed 56 starts, and then 32 changes to the lowest. The starts brought the free molecule down onto the layer or into a hole in it, or took its poses from the clean face, so a lower form may lie behind a barrier. Some were set aside, as it broke up (7 starts). Another learned potential relaxed the lowest again. DFT relaxed 2 of the proposed structures.", "reaction": "SiH2I2(g) → SiH2I2*", "its_energy_eV": {"covered": {"rev-vdW-DF2": -1.07, "r²SCAN+rVV10": -1.26, "optB88-vdW": -0.95, "RPBE": 0.7, "range": "1.96 eV, 197% of their mean size (0.31 eV without RPBE)", "signs": "differ, but only by RPBE's"}, "clean": {"rev-vdW-DF2": -1.89, "r²SCAN+rVV10": -2.08, "optB88-vdW": -1.72, "RPBE": -0.8}}, "rise_from_the_clean_face_eV": {"rev-vdW-DF2": 0.82, "r²SCAN+rVV10": 0.82, "optB88-vdW": 0.77, "RPBE": 1.49, "range": "0.72 eV, 74% of their mean size (0.05 eV without RPBE)", "signs": "agree"}, "entrance": "PET-MAD pressed the molecule through the layer onto the slab and lifted it off in several ways, and DFT relaxed only the highest point of the lowest one or two, with the height of its centre held and springs that keep its bonds from stretching far, which can raise it. A point whose layer then moved by over 0.8 Å is passed over, so the easiest way in may be lower. It lay 6.6 Å from the slab, and at -0.09 eV against the free molecule in rev-vdW-DF2. So no clear barrier over the gas was seen, but the potential may hide one further in.", "in_rev-vdW-DF2": {"bonded": "Si to 2 Ru; H to 1 Ru (×2)", "bonded_on_the_clean_face": "Si to 2 Ru; H to 1 Ru (×2)", "bonds_to_the_slab_Å": {"Si2–Ru(s)": [2.46, 2.46], "H3–Ru(s)": [1.7], "H4–Ru(s)": [1.71]}, "own_bonds_Å": {"I1–Si2": 2.48, "Si2–H3": 1.74, "Si2–H4": 1.74, "Si2–I5": 2.48}, "bader_charge_e": 0.03, "bader_charges_e": {"I1": -0.42, "Si2": 1.6, "H3": -0.36, "H4": -0.37, "I5": -0.42}, "work_function_eV": {"the_layer_alone": 5.67, "with_it": 5.42}, "wavenumbers_cm-1": "30 37 51 72 78 123 228 325 335 376 383 977 1035 1643 1657", "to_the_nearest_spectators_Å": ["H4–C(l) 2.65", "H3–C(l) 2.65", "I5–C(l) 3.51"], "structure_Å": "I1 0.00 0.00 3.55; Si2 -1.62 0.98 1.95; H3 -0.89 2.51 1.60; H4 -2.36 -0.55 1.60; I5 -3.24 1.96 3.54; Ru(s) -0.73 2.11 -0.05; Ru(s) -2.51 -0.14 -0.05; C(l) -4.12 -2.51 1.88; C(l) 0.88 4.47 1.88; C(l) -6.27 2.39 1.83"}, "doubts": ["Some of these results are doubtful; see the notes after them."], "notes_on_the_results": {"doubts": ["On PET-MAD 7 of 56 starts of SiH2I2* broke up, so it may split where it reaches the slab, as most of those starts put it in a ready hole in the layer. Its state is only the lowest that stayed whole.", "On PET-MAD 80 of 112 starts of SiH2I2* on the clean face broke up, so it may split as it lands. Its state is only the lowest that stayed whole."]}, "run_times": ["a search for a fragment's layers with the learned potential PET-MAD (92 atoms): 1,372 s on 16 vCPUs (AMD EPYC).", "anneals by molecular dynamics, and relaxations with a learned potential, and not DFT (76 atoms): 104 s on one shared H100.", "relaxations with a learned potential, and not DFT, 2 runs (76 to 81 atoms): 1 to 2 s each on one shared H100.", "rev-vdW-DF2 relaxation of a slab in our DFT code, 7 runs (76 to 81 atoms): 68 to 120 s each on 16 vCPUs (AMD EPYC, Intel Xeon).", "rev-vdW-DF2 single point on a slab in our DFT code, with a search for lower electronic states, 7 runs (76 to 81 atoms): 21 to 508 s each on 16 vCPUs (AMD EPYC, Intel Xeon).", "a search for a fragment's poses with the learned potential PET-MAD (69 atoms): 579 s on 16 vCPUs (Intel Xeon).", "a search for a fragment's poses among spectators with the learned potential PET-MAD (81 atoms): 776 s on 16 vCPUs (Intel Xeon).", "r²SCAN+rVV10 single point on a slab in our DFT code, with a search for lower electronic states, 4 runs (76 to 81 atoms): 89 to 196 s each on 16 vCPUs (AMD EPYC, Intel Xeon).", "optB88-vdW single point on a slab in our DFT code, with a search for lower electronic states, 4 runs (76 to 81 atoms): 35 to 109 s each on 16 vCPUs (AMD EPYC, Intel Xeon).", "RPBE single point on a slab in our DFT code, with a search for lower electronic states, 4 runs (76 to 81 atoms): 26 to 74 s each on 16 vCPUs (AMD EPYC, Intel Xeon).", "rev-vdW-DF2 force constants of an adsorbate by finite differences in our DFT code (81 atoms): 361 s on 16 vCPUs (AMD EPYC).", "rev-vdW-DF2 relaxation with a molecule's height held in our DFT code, with the learned potential PET-MAD choosing the steps, 2 runs (81 atoms): 51 to 72 s each on 16 vCPUs (AMD EPYC)."]}